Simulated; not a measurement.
{"subject": "A step of wet etching: the Si–C bond of SiF₃–CH₂Cl, attacked in water by H₃O⁺ (hydrolysis), with 3 further water molecules", "context": "The cluster is a free molecule that stands for one site of a low-k film, as made or after a plasma, with no lattice to hold it. The etchant is met in acid baths. Clusters and etchants are crossed systematically, so this needn't be a workable etch, and one step's rate isn't a film's etch rate.", "cluster_smiles": "F[Si:1](F)(F)[CH2:2]Cl", "etchant_smiles": "[OH3+:3]", "numbered_atoms": "1 is the centre, 2 leaves it, and 3 or an atom like it attacks. Protons on N, O, S and halogens are free to move, so the names are of the starting forms.", "total_charge": 1, "method": {"search": "A learned potential (OrbMol-v2), with a correction for the solvent that we fitted to DFT, searched at random for the complexes, intermediates and saddles, with protons passing directly or by way of the other molecules. It kept only paths on which the named etchant breaks the named bond, though a water may bind the centre too, and which leave the cluster's other bonds whole. So an attack by another of the molecules, on another bond or on a capping group may be faster. Most of that search ran on a quicker network that we taught to copy the potential, which then refined the lowest. All structures are closed shells, so no path by way of radicals, or of the solid's own electrons and holes, was searched.", "structures_and_vibrations": "B3LYP-D4 in PySCF, in a C-PCM continuum of water with SMD's radii (but at least 2 Å for metals), then converged the lowest candidates, followed each saddle downhill to both its ends by relaxations in short steps, and gave the vibrations, by differences of its forces. Its basis is def2-SVP on H to F, and def2-TZVP on heavier atoms without the main groups' f functions, with diffuse functions on N, chalcogens and halogens. Every structure, vibration and energy here is from DFT or beyond. ", "energies": "Final energies are single points by PySCF, in the def2-TZVPD basis with density fitting, in SMD's continuum of water at 25 °C, with SMD18's radii for Br and I and at least 2 Å for each metal. Elements past Kr have def2's scalar-relativistic core potentials, and there is no other relativity, no spin–orbit coupling and no counterpoise correction. The second continuum is C-PCM, with 1.2 times the van der Waals radii (1.32 Å for H, and at least 2.4 Å for metals) and no surface tensions. The values in a vacuum are on the same structures. There most ions with two or more negative charges don't bind their last electrons, which only the basis holds in. CCSD(T) is a composite estimate of its basis limit in a vacuum, with ωB97M-V's solvation energy added: Hartree–Fock in quadruple zeta, MP2's correlation extrapolated from triple and quadruple zeta (both by PySCF), and Psi4's DLPNO-CCSD(T) less its local MP2 in triple zeta, with its normal cut-offs, but for a tight one on pairs and looser ones on triples. The bases are jun-cc-pV(n+d)Z for H, B to F and Al to Cl, cc-pwCVnZ for the d block, and aug-cc-pwCVnZ less its highest diffuse shell for the heavier p block, with core potentials from Cu on. The d block's outer cores and the heavier p block's d shells are correlated, and other cores are frozen. On 14 small reactions of ours, the local approximation was 0.014 eV (0.6% of their mean size) from canonical CCSD(T) on average, and at most 0.04 eV (3%), and bound every complex a little too weakly.", "charges_and_bond_orders": "Charges, Wiberg's bond orders (both in intrinsic atomic orbitals) and frontier levels are ωB97M-V's in SMD. Atoms are numbered by their lines in that point's own structure, and angles are in degrees.", "free_energies": "A free energy adds to each method's energy the zero-point and thermal terms of a rigid rotor and harmonic oscillator, with Grimme's free-rotor entropy for soft modes, at 1 mol/L. Each state is the lowest arrangement that was found for it, with no symmetry number or entropy of conformers, so values are for one bond. Changes of conformer and of hydrogen bonds, the moves of protons away from an intermediate's centre or within the reactants' and products' complexes, and a metal's uptake of water are all taken to be fast.", "barriers_and_rates": "The barrier is the largest rise in free energy along the path, from the separate reactants, their complex, or any intermediate that is reached before that rise's top. B3LYP-D4, with estimated thermal terms, judges which minima off the path are so reached. But where such a minimum seemed deep enough to raise the barrier, and its way in lay within about 30 kJ/mol of that top, ωB97M-V at 25 °C settles it for all methods. Every method's barrier is along the path that is lowest by ωB97M-V, which needn't be its own lowest. Rates are Eyring's, with no tunnelling or recrossing. The continuum is that of pure water at 25 °C at every temperature, which is a rough stand-in for a hot or concentrated bath, and its own entropy is counted in the energy. Bringing molecules together costs a gas's entropy here, so a barrier from the separate reactants probably grows too fast with temperature, by roughly 15 kJ/mol in 100 K, and these rates give no reliable activation energy."}, "known_errors": "These calculations missed their check against measurements, in every method. On 31 measured rates of molecules in water, ωB97M-V's barriers are 13 kJ/mol (17%) off on average, which is over a hundredfold in rate. It orders 49 of 53 clearly different pairs of molecules' rates rightly, but its differences are about as far off as the measured ones are large. Against 19 etch rates of Si, Ge and their compounds, each taken as one site's barrier, it's 27 kJ/mol (30%) off, and orders only 16 of 21 clear pairs rightly, so it doesn't predict selectivities. Its 22 activation energies are 30 kJ/mol (51%) too low on average. No molecule tested an oxidation, fluoride's attack on Si, or any bond of Si or Ge but Si–O, and nothing tested HfO₂, ZrO₂, a low-k film or any III–V compound but AlN. H₃O⁺ has to stay beside the bond, and one of its own few waters attacks, so its barrier is probably higher than in a bath. Water's own path also runs in such a bath, so a barrier above water's doesn't mean that this etchant slows the step. In our own tests, three new searches in place of the one, with an earlier and less thorough way of following them up, moved 102 barriers by 4 kJ/mol (6%) on average, 13 of them by over 10, and by at most 26. Converging and vibrating the structures again in a triple-zeta basis on every atom moved 21 smaller cases' barriers by 1.2 kJ/mol (1.4%) on average, and by at most 4. The forces leave out the grid's response. Adding it, on a finer grid, moved 34 structures' free energies by 0.3 kJ/mol on average (0.4% of a typical barrier), and by at most 3.", "separate_reactants": {"about": "The zero of every level is the cluster alone at 1 mol/L, and the etchant together with its waters at 1 mol/L, each in the continuum.", "cluster": {"centre": "Si2", "centre's_charge": 2.05, "centre's_neighbours": [{"atoms": "Si2–C5", "group": "CH₂(Cl), which leaves", "length_ang": 1.841, "bond_order": 0.79, "charge": -0.74}, {"atoms": "Si2–F1", "group": "F", "length_ang": 1.59, "bond_order": 0.67, "charge": -0.57, "hydrogen_bonds_accepted": 0, "angle_from_the_leaving_atom": 112}, {"atoms": "Si2–F3", "group": "F", "length_ang": 1.59, "bond_order": 0.66, "charge": -0.56, "hydrogen_bonds_accepted": 0, "angle_from_the_leaving_atom": 111}, {"atoms": "Si2–F4", "group": "F", "length_ang": 1.59, "bond_order": 0.67, "charge": -0.57, "hydrogen_bonds_accepted": 0, "angle_from_the_leaving_atom": 112}], "highest_filled_eV": -10.982, "lowest_empty_eV": 0.778}, "etchant_with_its_waters": {"molecules": "H₃O⁺ + 3 H₂O", "highest_filled_eV": -12.24, "imaginary_modes_counted_as_real_per_cm": ["30i"]}}, "mechanism": "associative: the centre takes a new group, and the bond breaks afterwards", "lowest_path_found": [{"point": "the reactants' complex", "molecules": "SiCH₂ClF₃ + H₃O⁺ + 3 H₂O", "free_energy_at_25_C_kJ_per_mol": {"ωB97M-V": 36.7, "PBE0-D3(BJ)": 37.3, "r²SCAN-D4": 35.5, "LC-ωPBE-D3(BJ)": 39.1, "CCSD(T)": 39.6, "ωB97M-V in C-PCM": 40.8}, "energy_without_thermal_terms_by_ωB97M-V_kJ_per_mol": -19.1, "centre": "Si2", "centre's_charge": 2.02, "centre's_neighbours": [{"atoms": "Si2–C5", "group": "CH₂(Cl), which leaves", "length_ang": 1.845, "bond_order": 0.79, "charge": -0.72}, {"atoms": "Si2–F1", "group": "F", "length_ang": 1.589, "bond_order": 0.67, "charge": -0.56, "hydrogen_bonds_accepted": 0, "angle_from_the_leaving_atom": 114}, {"atoms": "Si2–F3", "group": "F", "length_ang": 1.593, "bond_order": 0.66, "charge": -0.56, "hydrogen_bonds_accepted": 0, "angle_from_the_leaving_atom": 115}, {"atoms": "Si2–F4", "group": "F", "length_ang": 1.597, "bond_order": 0.66, "charge": -0.57, "hydrogen_bonds_accepted": 0, "angle_from_the_leaving_atom": 110}], "imaginary_modes_counted_as_real_per_cm": ["46i"]}, {"point": "saddle 1", "what": "Between the two ends of its descents, Si2–O7 forms and H13 moves from O7 to O10.", "unstable_mode_per_cm": "499i", "that_mode_mostly_changes": ["O7–H13", "O10–H13"], "free_energy_at_25_C_kJ_per_mol": {"ωB97M-V": 83.2, "PBE0-D3(BJ)": 81.8, "r²SCAN-D4": 72.3, "LC-ωPBE-D3(BJ)": 83.6, "CCSD(T)": 93.9, "ωB97M-V in C-PCM": 106.5}, "energy_without_thermal_terms_by_ωB97M-V_kJ_per_mol": 14.5, "centre": "Si2", "centre's_charge": 1.95, "centre's_neighbours": [{"atoms": "Si2–C5", "group": "CH₂(Cl), which leaves", "length_ang": 1.9, "bond_order": 0.71, "charge": -0.69}, {"atoms": "Si2–F1", "group": "F", "length_ang": 1.637, "bond_order": 0.59, "charge": -0.6, "hydrogen_bonds_accepted": 0, "angle_from_the_leaving_atom": 95}, {"atoms": "Si2–F3", "group": "F", "length_ang": 1.641, "bond_order": 0.59, "charge": -0.6, "hydrogen_bonds_accepted": 0, "angle_from_the_leaving_atom": 93}, {"atoms": "Si2–F4", "group": "F", "length_ang": 1.636, "bond_order": 0.6, "charge": -0.6, "hydrogen_bonds_accepted": 0, "angle_from_the_leaving_atom": 96}, {"atoms": "Si2–O7", "group": "OH", "length_ang": 1.878, "bond_order": 0.45, "charge": -0.72, "hydrogen_bonds_accepted": 2, "angle_from_the_leaving_atom": 178}], "other_changing_bonds": [{"atoms": "O7–H13", "length_ang": 1.247, "bond_order": 0.39}, {"atoms": "O10–H13", "length_ang": 1.177, "bond_order": 0.45}]}, {"point": "intermediate 1", "what": "an adduct", "molecules": "SiCH₃OClF₃⁻ + 2 H₃O⁺ + H₂O", "free_energy_at_25_C_kJ_per_mol": {"ωB97M-V": 64.8, "PBE0-D3(BJ)": 64.9, "r²SCAN-D4": 58.5, "LC-ωPBE-D3(BJ)": 64.6, "CCSD(T)": 75.3, "ωB97M-V in C-PCM": 86.5}, "energy_without_thermal_terms_by_ωB97M-V_kJ_per_mol": -9.6, "centre": "Si2", "centre's_charge": 1.93, "centre's_neighbours": [{"atoms": "Si2–C5", "group": "CH₂(Cl), which leaves", "length_ang": 1.886, "bond_order": 0.73, "charge": -0.71}, {"atoms": "Si2–F1", "group": "F", "length_ang": 1.638, "bond_order": 0.61, "charge": -0.6, "hydrogen_bonds_accepted": 0, "angle_from_the_leaving_atom": 119}, {"atoms": "Si2–F3", "group": "F", "length_ang": 1.679, "bond_order": 0.54, "charge": -0.64, "hydrogen_bonds_accepted": 0, "angle_from_the_leaving_atom": 98}, {"atoms": "Si2–F4", "group": "F", "length_ang": 1.775, "bond_order": 0.42, "charge": -0.59, "hydrogen_bonds_accepted": 1, "angle_from_the_leaving_atom": 86}, {"atoms": "Si2–O8", "group": "OH", "length_ang": 1.692, "bond_order": 0.65, "charge": -0.82, "hydrogen_bonds_accepted": 1, "angle_from_the_leaving_atom": 122}]}, {"point": "saddle 2", "what": "Between the two ends of its descents, Si2–O9 forms, Si2–C5 breaks and H19 moves from O9 to C5.", "unstable_mode_per_cm": "1244i", "that_mode_mostly_changes": ["O9–H19", "C5–H19"], "free_energy_at_25_C_kJ_per_mol": {"ωB97M-V": 179.8, "PBE0-D3(BJ)": 174.0, "r²SCAN-D4": 159.1, "LC-ωPBE-D3(BJ)": 178.3, "CCSD(T)": 194.4, "ωB97M-V in C-PCM": 194.4}, "energy_without_thermal_terms_by_ωB97M-V_kJ_per_mol": 115.9, "centre": "Si2", "centre's_charge": 2.01, "centre's_neighbours": [{"atoms": "Si2–C5", "group": "CH₃(Cl), which leaves", "length_ang": 2.122, "bond_order": 0.37, "charge": -0.67}, {"atoms": "Si2–F1", "group": "F", "length_ang": 1.618, "bond_order": 0.63, "charge": -0.58, "hydrogen_bonds_accepted": 0, "angle_from_the_leaving_atom": 111}, {"atoms": "Si2–F3", "group": "F", "length_ang": 1.659, "bond_order": 0.55, "charge": -0.61, "hydrogen_bonds_accepted": 0, "angle_from_the_leaving_atom": 81}, {"atoms": "Si2–F4", "group": "F", "length_ang": 1.642, "bond_order": 0.57, "charge": -0.61, "hydrogen_bonds_accepted": 0, "angle_from_the_leaving_atom": 86}, {"atoms": "Si2–O9", "group": "OH₂", "length_ang": 3.093, "bond_order": 0, "charge": -0.66, "hydrogen_bonds_accepted": 1, "angle_from_the_leaving_atom": 56}, {"atoms": "Si2–O10", "group": "OH", "length_ang": 1.666, "bond_order": 0.7, "charge": -0.83, "hydrogen_bonds_accepted": 1, "angle_from_the_leaving_atom": 134}], "other_changing_bonds": [{"atoms": "C5–H19", "length_ang": 1.344, "bond_order": 0.46}, {"atoms": "O9–H19", "length_ang": 1.305, "bond_order": 0.33}], "other_imaginary_modes_counted_as_real_per_cm": ["21i"]}, {"point": "the products' complex", "molecules": "SiHOF₃ + CH₃Cl + H₃O⁺ + 2 H₂O", "energy_without_thermal_terms_by_ωB97M-V_kJ_per_mol": -109.7, "centre": "Si2", "centre's_charge": 2.13, "centre's_neighbours": [{"atoms": "Si2–C5", "group": "CH₃(Cl), which leaves", "length_ang": 4.059, "bond_order": 0, "charge": -0.43}, {"atoms": "Si2–F1", "group": "F", "length_ang": 1.585, "bond_order": 0.66, "charge": -0.57, "hydrogen_bonds_accepted": 0}, {"atoms": "Si2–F3", "group": "F", "length_ang": 1.587, "bond_order": 0.66, "charge": -0.57, "hydrogen_bonds_accepted": 0}, {"atoms": "Si2–F4", "group": "F", "length_ang": 1.584, "bond_order": 0.66, "charge": -0.57, "hydrogen_bonds_accepted": 0}, {"atoms": "Si2–O9", "group": "OH", "length_ang": 1.591, "bond_order": 0.81, "charge": -0.9, "hydrogen_bonds_accepted": 1}]}], "barrier": {"range_over_the_methods_kJ_per_mol": 35.3, "that_range_as_percent_of_ωB97M-V's_barrier": 20, "by_ωB97M-V_it_runs": "from the separate reactants to saddle 2", "its_parts_by_ωB97M-V_kJ_per_mol": {"energy_in_a_vacuum": 188.1, "the_continuum": -72.2, "zero_point_energy": 3.4, "thermal_enthalpy": -6.4, "minus_T_times_entropy": 66.8}, "the_same_rise_by_the_structures'_B3LYP-D4_kJ_per_mol": 187.0}, "rates": [{"celsius": 25, "barrier_by_ωB97M-V_kJ_per_mol": 179.8, "log10_of_the_rate_per_second_with_1_mol_per_L_of_etchant": {"ωB97M-V": -18.7, "PBE0-D3(BJ)": -17.7, "r²SCAN-D4": -15.1, "LC-ωPBE-D3(BJ)": -18.4, "CCSD(T)": -21.3, "ωB97M-V in C-PCM": -21.3}, "log10_of_the_dilute_rate_constant_from_the_separate_reactants_by_ωB97M-V_L_per_mol_s": -18.7}, {"celsius": 80, "barrier_by_ωB97M-V_kJ_per_mol": 191.6, "log10_of_the_rate_per_second_with_1_mol_per_L_of_etchant": {"ωB97M-V": -15.5, "PBE0-D3(BJ)": -14.6, "r²SCAN-D4": -12.4, "LC-ωPBE-D3(BJ)": -15.3, "CCSD(T)": -17.6, "ωB97M-V in C-PCM": -17.6}}, {"celsius": 160, "barrier_by_ωB97M-V_kJ_per_mol": 208.7, "log10_of_the_rate_per_second_with_1_mol_per_L_of_etchant": {"ωB97M-V": -12.2, "PBE0-D3(BJ)": -11.5, "r²SCAN-D4": -9.7, "LC-ωPBE-D3(BJ)": -12.0, "CCSD(T)": -14.0, "ωB97M-V in C-PCM": -14.0}}], "net_reaction": {"about": "That bond's reaction with the neutral reagent, between separate molecules in the continuum with no explicit water, each at 1 mol/L but for water, which is pure. Against eight measured equilibria, ωB97M-V's net reactions are 28 kJ/mol (109%) too favourable for the four in which HF replaces a borate's OH, and 6 (47%) off on average for the rest.", "smiles": "F[Si](F)(F)CCl + O >> CCl + O[Si](F)(F)F", "free_energy_at_25_C_kJ_per_mol": {"ωB97M-V": -110.9, "PBE0-D3(BJ)": -106.2, "r²SCAN-D4": -115.2, "LC-ωPBE-D3(BJ)": -106.5, "CCSD(T)": -113.4, "ωB97M-V in C-PCM": -118.5}, "energy_without_thermal_terms_by_ωB97M-V_kJ_per_mol": -98.6}, "other_saddles_or_held_points": {"about": "These are the structures' own B3LYP-D4 energies, with no thermal terms, above the reactants' complex. None is on the paths above.", "list": [{"between": ["the reactants' complex", "an adduct"], "is_a_saddle": true, "energy_kJ_per_mol": 8.7, "changing_bonds_ang": ["Si–O 2.27"]}, {"between": ["the reactants' complex", "an adduct"], "is_a_saddle": true, "energy_kJ_per_mol": 59.0, "changing_bonds_ang": ["Si–O 1.94", "Si–O 1.97", "O–H 1.99"]}, {"between": ["the products' complex", "an adduct"], "is_a_saddle": true, "energy_kJ_per_mol": 159.3, "changing_bonds_ang": ["Si–C 2.24", "C–H 1.36", "O–H 1.55", "O–H 1.28", "O–H 1.02"]}]}, "starts_in_the_search": 9344, "series": ["SiF₃ bound to an organic group, in which what changes is the group that leaves", "SiF₃–CH₂Cl with each etchant"], "structures_ang": {"the separate cluster": ["F 0.837 0.939 1.628", "Si 0.497 -0.280 0.665", "F 1.878 -0.973 0.290", "F -0.324 -1.328 1.534", "C -0.419 0.250 -0.841", "Cl -1.988 1.020 -0.369", "H 0.161 0.984 -1.419", "H -0.643 -0.610 -1.489"], "the reactants' complex": ["F 1.832 0.859 2.690", "Si 0.508 1.304 1.933", "F -0.629 0.222 2.202", "F 0.011 2.604 2.715", "C 0.770 1.716 0.153", "Cl -0.752 2.410 -0.543", "O 1.376 -1.344 0.789", "O 0.078 -0.217 -3.070", "O -0.493 -1.610 -0.975", "O -2.643 -0.745 0.138", "H 1.039 0.836 -0.442", "H 1.559 2.473 0.050", "H 1.361 -2.040 1.466", "H 1.037 -0.106 -3.179", "H 0.259 -1.524 -0.292", "H -3.285 -1.453 0.311", "H -0.277 0.686 -3.046", "H -1.356 -1.266 -0.542", "H -0.267 -1.027 -1.784", "H -2.400 -0.404 1.014", "H 2.272 -1.374 0.414"], "saddle 1": ["F 0.687 0.828 0.897", "Si 1.397 -0.646 0.925", "F 2.496 -1.042 -0.228", "F 0.768 -1.865 1.818", "C 2.749 -0.171 2.173", "Cl 2.083 0.381 3.780", "O 0.077 -1.072 -0.341", "O -2.363 -0.409 0.180", "O -2.441 1.429 -1.606", "O -0.109 0.282 -2.338", "H 3.409 -1.020 2.394", "H 3.367 0.658 1.801", "H 0.043 -0.381 -1.378", "H 0.088 -2.004 -0.620", "H -1.398 -0.739 0.061", "H -2.459 -0.060 1.087", "H -2.483 0.368 -0.483", "H -2.413 2.346 -1.283", "H -3.188 1.388 -2.227", "H 0.627 0.912 -2.431", "H -0.936 0.816 -2.182"], "intermediate 1": ["F 2.102 -0.868 -0.976", "Si 1.343 -1.176 0.442", "F 2.808 -1.179 1.263", "F -0.188 -1.035 -0.444", "C 0.809 -2.943 0.824", "Cl 1.888 -3.963 1.865", "O -1.291 1.469 1.308", "O 0.801 0.146 1.350", "O -0.717 0.562 -2.305", "O -1.356 2.688 -1.022", "H 0.682 -3.492 -0.119", "H -0.170 -2.925 1.322", "H -0.406 0.875 1.309", "H -1.354 1.964 0.429", "H -2.065 0.878 1.372", "H -0.473 -0.102 -1.572", "H 1.410 0.465 2.035", "H -0.955 1.455 -1.853", "H 0.068 0.699 -2.869", "H -2.218 3.063 -1.276", "H -0.718 3.420 -1.083"], "saddle 2": ["F -1.787 -0.044 -2.768", "Si -1.218 0.094 -1.260", "F -2.662 0.623 -0.637", "F 0.197 -0.674 -1.585", "C -1.713 -1.622 -0.113", "Cl -0.659 -3.066 0.061", "O 2.265 -0.113 1.318", "O 2.054 1.734 -0.439", "O -0.409 -0.284 1.701", "O -0.423 1.519 -0.923", "H -2.512 -1.666 0.642", "H -2.269 -1.767 -1.059", "H 0.578 -0.212 1.587", "H 2.641 -0.951 0.995", "H 2.782 0.122 2.108", "H 2.232 0.990 0.248", "H 2.580 1.546 -1.239", "H -0.735 0.593 1.967", "H -1.039 -0.752 0.659", "H 1.050 1.674 -0.686", "H -0.952 2.257 -0.579"], "the products' complex": ["F -2.839 0.263 -1.389", "Si -1.545 -0.210 -2.173", "F -2.033 -1.400 -3.103", "F -1.090 0.965 -3.133", "C -0.966 1.658 1.383", "Cl -0.716 2.644 -0.112", "O 1.889 -0.847 1.649", "O -0.290 -1.843 1.224", "O -0.394 -0.701 -1.190", "O 1.957 0.313 -0.830", "H -0.049 1.090 1.568", "H -1.177 2.347 2.208", "H 1.845 -0.190 2.365", "H 0.720 -1.406 1.477", "H 2.046 -0.339 0.813", "H -0.223 -2.813 1.181", "H -0.483 -1.516 0.302", "H 0.528 -0.279 -1.121", "H 2.644 -0.006 -1.438", "H 1.989 1.283 -0.886", "H -1.812 0.986 1.205"]}, "run_times": ["search by a learned potential (OrbMol-v2) plus a model of solvation, 2 runs (13 to 21 atoms): 310 to 1,216 s each on 16 vCPUs (AMD EPYC, Intel Xeon).", "convergence of saddles, with the descents to their ends, by B3LYP-D4 in C-PCM water, in PySCF, 6 runs (21 atoms): 310 to 1,461 s each on 8 vCPUs (AMD EPYC, Intel Xeon).", "relaxation of the lowest candidates by B3LYP-D4 in C-PCM water, in PySCF, 3 runs (21 atoms): 310 to 345 s each on 8 vCPUs (AMD EPYC, Intel Xeon).", "vibrations by B3LYP-D4 in C-PCM water, in PySCF, 5 runs (21 atoms): 399 to 533 s each on 16 vCPUs (AMD EPYC, Intel Xeon).", "def2-TZVPD single points in PySCF, in four functionals in SMD water, and in ωB97M-V also in C-PCM and a vacuum, 13 runs (3 to 21 atoms): 18 to 594 s each on 4 vCPUs (AMD EPYC).", "search by a learned potential (OrbMol-v2) plus a model of solvation, 4 runs (3 to 8 atoms): 10 to 93 s each on 4 vCPUs (AMD EPYC).", "relaxation of the lowest candidates by B3LYP-D4 in C-PCM water, in PySCF, 5 runs (3 to 13 atoms): 16 to 107 s each on 4 vCPUs (AMD EPYC).", "vibrations by B3LYP-D4 in C-PCM water, in PySCF, 5 runs (3 to 13 atoms): 7 to 149 s each on 4 vCPUs (AMD EPYC, Intel Xeon)."]}